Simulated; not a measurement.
{"material": "amorphous Zn₄₈Ge₃₀Ga₁₂W₁₀ oxide", "nominal_atomic_percent": {"Ga": 4.69, "Ge": 11.72, "O": 60.94, "W": 3.91, "Zn": 18.75}, "how_its_cells_were_made": "The learned potential PET-MAD-S 1.6 cooled 6 melts of about 100 atoms (starting temperature 2800 to 3600 K) at 62 to 80 K/ps, with its pressure corrected to DFT's, to 45% of their starting temperature, and then to 300 K in a few ps. VASP, in r²SCAN+rVV10 without spin, then relaxed each glass's atoms and volume at 0 K. Springs kept the hot anions from pairing. So fast a quench leaves more disorder than a real glass has, and the composition may really crystallise or unmix.", "cells": 6, "density": {"method": "The volume that VASP's r²SCAN+rVV10 gave after the learned potential's quench.", "known_error": "It was 4% from the measured density (root mean square) in 45 oxide glasses and dense films.", "g_per_cm3": 5.27}, "thermal_conductivity": {"method": "Calculated by the harmonic theory of Allen and Feldman, in r²SCAN+rVV10 without spin, by our plane-wave PAW DFT code. That relaxed each cell's atoms again at its volume, to 0.003 eV/Å, and found its force constants by perturbation theory, at 500 eV and Γ. They were interpolated to 4×4×4 wavevectors, with the long-ranged forces of the Born charges. A mode's diffusivity sums its couplings to the others by the heat flux, and we gave that sum's delta function a Gaussian's standard deviation of 0.99 to 1 meV, which is four spacings of the lower half of the modes. The modes have Bose–Einstein statistics, and the structure is frozen at every temperature. Anharmonicity, the long free paths of sound waves, any electrons' heat and a film's interfaces are left out.", "known_error": "It usually reads low, and it failed its check on films. For about 55 bulk oxide glasses at room temperature, it gave a median 0.8 of the measured value, and 0.65 to 1.1 for eight in ten. About a quarter of those were measured as diffusivities, which we multiplied by our own heat capacities. For 19 oxide and nitride films the median was 0.8 too, but that range was 0.5 to 1.6, and it predicted the changes between one laboratory's films no better than assuming none. In–Zn and In–Ga–Zn oxides read 0.45 to 0.75, and no oxide of Hf or Zr could be checked. Other temperatures are nearly unchecked, and the cold values can be much lower still, as Si₃N₄'s was at 100 K.", "numerical_tests": "In tests on three to fourteen oxide cells each, other k-points, a higher cutoff or HSE06 moved the value at 300 K by under 2%. Twice the atoms moved Al₂O₃'s by 2%, and SiO₂'s by −1 ± 8%. VASP's force constants, with our own sum, agreed within 3% in two cells.", "at_300_k_w_per_m_k": 0.658, "its_standard_error_over_the_cells": 0.01, "by_cell_at_300_k_w_per_m_k": {"1": 0.685, "2": 0.643, "3": 0.673, "4": 0.622, "5": 0.698, "6": 0.628}, "thermal_diffusivity_at_300_k_mm2_per_s": 0.274, "by_temperature_w_per_m_k": {"100 K": 0.402, "150 K": 0.511, "200 K": 0.58, "250 K": 0.625, "300 K": 0.658, "400 K": 0.699, "500 K": 0.723, "600 K": 0.737}}, "minimum_thermal_conductivity": {"method": "Cahill and Pohl's formula, for comparison, with the speeds of sound from Voigt's averages of VASP's r²SCAN+rVV10 elastic constants. For those a learned potential proposed how the ions follow a strain.", "known_error": "For about 75 oxides and nitrides, the value at 300 K was a median 1.0 times the measured one, and 0.7 to 1.6 for eight in ten. Such cells' Young's moduli average about a fifth under the measured ones, so the speeds are probably a tenth low.", "longitudinal_and_transverse_speeds_km_per_s": [4.48, 2.31], "at_300_k_w_per_m_k": 0.84, "at_high_temperature_w_per_m_k": 0.92}, "thermodynamics": {"method": "Our harmonic sums over the same r²SCAN+rVV10 modes of our DFT code, at constant volume.", "known_error": "They weren't checked against measurements. They leave out anharmonicity, expansion, the glass transition and the configurational entropy.", "heat_capacity_j_per_g_k": {"100 K": 0.211, "150 K": 0.3, "200 K": 0.367, "250 K": 0.417, "300 K": 0.456, "400 K": 0.508, "500 K": 0.539, "600 K": 0.558}, "vibrational_entropy_at_300_k_j_per_k_and_mole_of_atoms": 21.3, "zero_point_energy_mev_per_atom": 69.4}, "vibrations": {"method": "Our sums over the same harmonic r²SCAN+rVV10 modes and Allen–Feldman diffusivities of our DFT code, with the cells pooled. A participation ratio is 1 where all atoms share a mode's energy equally.", "known_error": "They weren't checked against measurements. In four cells of various glasses, VASP's wavenumbers agreed within about 5 cm⁻¹ (root mean square). So small a cell describes the lowest band poorly, and overstates a localised mode's participation ratio.", "columns": ["per cent of the modes", "their mean diffusivity in mm²/s", "per cent of the conductivity at 300 K", "their mean participation ratio at Γ", "per cent of the infrared intensity at Γ, by the Born charges of every cell"], "by_wavenumber_per_cm": {"0 to 100": [11.8, 0.468, 26.7, 0.28, 1.1], "100 to 200": [20.7, 0.356, 34.6, 0.38, 5.2], "200 to 300": [16.8, 0.266, 19.4, 0.41, 9.3], "300 to 400": [11.9, 0.175, 8.2, 0.3, 9.5], "400 to 500": [9.2, 0.119, 3.6, 0.17, 15.4], "500 to 600": [8.9, 0.131, 3.3, 0.15, 13.5], "600 to 700": [4.8, 0.086, 0.9, 0.08, 12.0], "700 to 800": [7.6, 0.139, 1.9, 0.11, 18.9], "800 to 900": [6.2, 0.137, 1.2, 0.1, 11.6], "900 to 1000": [2.1, 0.046, 0.1, 0.04, 3.1], "1000 to 1100": [0.2, 0.027, 0.0, 0.02, 0.3]}}, "dielectric_response": {"method": "Perturbation theory in r²SCAN+rVV10 by our DFT code, on a shifted 2×2×2 mesh, with the ions' part from the harmonic modes at Γ. One soft mode can dominate that part in a cell, so these are medians over every cell.", "known_error": "These weren't themselves checked against measurements. In 356 oxide cells both constants were a median 2% above those of a method in VASP, whose static constant erred by about 25% against measured oxides. That one was 1.6 to 1.8 times too high for five of nine films with much La or Zr, and only 0.4 to 0.6 of the four highest measured constants, those of Nb₂O₅, SrTa₂O₆, LaLuO₃ and a bismuth borate.", "electronic_dielectric_constant": 3.55, "static_dielectric_constant": 11.2, "mean_born_charges_e": {"Ga": 2.94, "Ge": 3.37, "O": -1.88, "W": 4.96, "Zn": 2.22}}, "run_times": ["r²SCAN+rVV10 relaxation, perturbation theory with a field and Allen–Feldman sums in our DFT code, 6 runs (98 to 102 atoms): 553 to 711 s each on 16 vCPUs (AMD EPYC)."]}